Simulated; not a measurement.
{"formula": "Ag4V2O7", "space_group": "Pbca", "property": "a calculation that gave no result", "of": "relaxed structure and ground state", "method": {"name": "PBE0", "program": "dft", "in_general": "The crystal is relaxed with density functional theory in a plane-wave PAW code, using PBE0, a hybrid functional with a quarter of exact exchange, with spin. DFT starts from a learned potential's guess (PET-MAD or PET-OMat) where that lies near the starting structure, and from the starting structure too where the guess goes far. A few collinear magnetic orders are tried wherever a moment survives, and the relaxation keeps the starting symmetry unless such an order lowers it. All this is at 0 K, for perfectly ordered crystals, without zero-point energy, spin–orbit coupling, a Hubbard U or long-range dispersion forces. Here r²SCAN relaxes each crystal first and searches its magnetic orders. PBE0 then relaxes it again on a coarser k-mesh, and its energy is corrected to the usual mesh by the change that r²SCAN shows between the two. In HSE06, where we tested it, that leaves an error of about 2 meV per atom in an insulator, and up to 20 in a metal. Where both functionals give a crystal no moments and a gap of over 0.15 eV, and r²SCAN shows that the coarser mesh displaces its structure, that is corrected in the same way."}, "notes": ["Its times may leave out other runs that it had begun."], "structure": {"relaxed_in": null, "starting_structure": "a measured one from the Crystallography Open Database", "before_relaxation": {"space_group": "Pbca", "cell": {"a": 10.89, "b": 13.925, "c": 18.82}, "sites": [["Ag", "8c", 0.0009, 0.1409, 0.0898], ["Ag", "8c", 0.0018, 0.6235, 0.9165], ["Ag", "8c", 0.0091, 0.1146, 0.4176], ["Ag", "8c", 0.009, 0.1303, 0.9141], ["Ag", "8c", 0.2228, 0.1011, 0.6733], ["Ag", "8c", 0.2485, 0.1221, 0.3294], ["Ag", "8c", 0.2493, 0.1295, 0.8355], ["Ag", "8c", 0.2488, 0.1576, 0.161], ["V", "8c", 0.0142, 0.7493, 0.743], ["V", "8c", 0.0174, 0.0166, 0.2421], ["V", "8c", 0.2451, 0.0032, 0.9981], ["V", "8c", 0.2446, 0.7291, 0.5012], ["O", "8c", 0.01, 0.0818, 0.7089], ["O", "8c", 0.032, 0.622, 0.2105], ["O", "8c", 0.065, 0.5067, 0.3347], ["O", "8c", 0.085, 0.74, 0.324], ["O", "8c", 0.095, 0.6945, 0.6786], ["O", "8c", 0.127, 0.6926, 0.0009], ["O", "8c", 0.132, 0.0846, 0.0049], ["O", "8c", 0.144, 0.2381, 0.7584], ["O", "8c", 0.159, 0.5031, 0.0694], ["O", "8c", 0.168, 0.232, 0.4251], ["O", "8c", 0.168, 0.6114, 0.5003], ["O", "8c", 0.172, 0.0289, 0.2271], ["O", "8c", 0.172, 0.2333, 0.5783], ["O", "8c", 0.179, 0.5078, 0.9175]]}}, "notes_on_the_results": {"notes": ["For this cell, the hybrid's levels need more than 48 GiB of memory, and no run with more gave a result here."]}, "run_times": {"this_calculation": ["The learned potential PET-OMat, first guess at the structure, which DFT may not use (208 atoms): 1.9 min on 4 vCPUs (AMD EPYC).", "r²SCAN single point, 3 runs (208 atoms): from 2.3 min (4 k-points, spin-polarised) to 3.8 min (18 k-points) on 16 vCPUs, summing to 8.7 min.", "r²SCAN relaxation, 3 runs (208 atoms, 4 k-points): from 2.0 min (2 steps) to 8.7 min (15 steps) on 16 vCPUs, summing to 15 min.", "The DFT code, check of an input that wasn't run, unfinished, 2 runs: 67 s to 3.0 min each on 32 vCPUs.", "Together these used 8.6 vCPU-hours."]}}